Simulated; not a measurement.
{"formula": "C15H10MnO7", "space_group": "C2/c", "property": "relaxed structure and formation energy", "method": {"name": "r²SCAN+rVV10", "program": "dft", "known_error": "On molecular and organic crystals with hydrogen in our tests, none with a Hubbard U, it put 14 formation energies 0.1 eV per atom below their measured enthalpies, and made volumes 5% too small, on average. Its competing phases and elements may have used one too. Put on one zero, their energies agreed within 0.13 meV per atom in nine of ten, but about one magnetic run in fifty ended in another state."}, "notes": ["The hull is built from a list of measured and predicted phases of these elements, in the same method. Most of those were relaxed by a learned potential and then loosely by DFT, which in a few left the potential's cell as it was.", "In our tests the cohesive energies of 22 transition metals missed by 0.4 eV per atom on average, and a compound carries its elements' errors in proportion.", "The formation energy leaves out zero-point energy, which matters with so much hydrogen.", "An organic compound can lie far above the hull and still keep, since its bonds change only over high barriers.", "The groups are judged by their atoms' distances, and leave out bonds to metals.", "A label such as H1 counts that element's sites, in the structure's order.", "The formation energy is relative to antiferromagnetic δ-Mn (lower in r²SCAN+rVV10 than its usual form), H₂ molecules, graphite and O₂ molecules.", "Our list of phases has no other structure of this formula, so none was compared.", "Without a U, the gap in r²SCAN+rVV10 of a compound with moments on an open d shell can be several times too narrow.", "r²SCAN+rVV10 can choose the wrong magnetic order, or give one to a crystal that really has none."], "values": {"formation_energy_eV_per_atom": -0.516, "energy_above_hull_meV_per_atom": 168, "cohesive_energy_eV_per_atom": 5.44, "band_gap_eV": 1.15, "gap_is_direct": true, "least_direct_gap_eV": 1.15, "density_g_per_cm3": 1.84, "volume_Å3_per_atom": 9.77, "magnetic_order": "antiferromagnetic", "kind_of_order_is_decided_in_this_method": true, "net_moment_μB_per_formula_unit": 0.0, "covalent_groups_of_non_metals_per_formula_unit": {"C15H6O5": 1, "H2O": 2}, "dimensions_of_bonding": 3, "is_polar": false, "nearest_neighbours_Å": {"H–O": 0.97, "H–C": 1.08, "C–O": 1.22, "C–C": 1.38, "Mn–O": 2.13}, "neighbours": {"Mn": "6 O (2 at 2.13, 2 at 2.15 and 2 at 2.19 Å) [MnO₆ octahedron, angles 87 to 93°]", "H1, H2 and H3": "1 C at 1.08 Å", "H4": "1 O at 0.97 Å, facing 1 O at 1.92 Å (O–H···O 153°)", "H5": "1 O at 0.99 Å, facing 1 O at 1.73 Å (O–H···O 163°)", "C1": "1 O at 1.22 Å and 2 C at 1.49 Å", "C2, C3 and C7": "3 C at 1.38 to 1.49 Å", "C4, C5 and C6": "1 H at 1.08 Å and 2 C at 1.38 to 1.40 Å (C–C–C 118 to 122°)", "C8": "2 O at 1.26 and 1.29 Å (123° apart) and 1 C at 1.48 Å", "O1": "1 C at 1.22 Å", "O2 and O4": "1 C at 1.26 to 1.29 Å and 1 Mn at 2.13 to 2.15 Å (C–O–Mn 123 to 134°)", "O3": "2 H at 0.97 and 0.99 Å (104° apart) and 1 Mn at 2.19 Å"}, "lowest_mixture_of_other_formulas": [{"formula": "C", "share_of_atoms": 0.444}, {"formula": "H2O", "space_group": "R-3", "share_of_atoms": 0.424, "formation_energy_eV_per_atom": -1.067, "structure_is_from": "the Materials Project"}, {"formula": "MnO(OH)", "space_group": "P2_1/c", "share_of_atoms": 0.081, "formation_energy_eV_per_atom": -1.754, "structure_is_from": "the Materials Project"}, {"formula": "MnCO3", "space_group": "R-3c", "share_of_atoms": 0.051, "formation_energy_eV_per_atom": -1.782, "structure_is_from": "the Materials Project"}], "energy_above_that_mixture_meV_per_atom": 168}, "structure": {"cell": {"a": 26.829, "b": 7.208, "c": 6.717, "beta": 96.64}, "sites": [["Mn", "4c", 0.25, 0.25, 0], ["H", "8f", 0.0491, 0.0572, 0.7514], ["H", "8f", 0.1054, 0.2835, 0.2119], ["H", "8f", 0.1387, 0.1335, 0.7361], ["H", "8f", 0.2048, 0.1032, 0.5702], ["H", "8f", 0.2351, 0.0913, 0.3893], ["C", "4e", 0, 0.3453, 0.25], ["C", "8f", 0.0272, 0.345, 0.7439], ["C", "8f", 0.0436, 0.47, 0.2364], ["C", "8f", 0.0611, 0.2002, 0.7432], ["C", "8f", 0.093, 0.426, 0.2209], ["C", "8f", 0.1113, 0.2441, 0.7319], ["C", "8f", 0.1273, 0.4279, 0.7169], ["C", "8f", 0.1806, 0.4686, 0.6944], ["O", "4e", 0, 0.1766, 0.25], ["O", "8f", 0.1928, 0.3683, 0.1559], ["O", "8f", 0.2119, 0.0194, 0.4634], ["O", "8f", 0.2122, 0.3336, 0.7139]], "relaxed_in": "r²SCAN+rVV10", "before_relaxation": {"source": "a measured one from the Crystallography Open Database", "space_group": "C2/c", "cell": {"a": 26.943, "b": 7.248, "c": 6.926, "beta": 97.7}, "sites": [["Mn", "4c", 0.25, 0.25, 0], ["H", "8f", 0.0503, 0.0804, 0.7476], ["H", "8f", 0.1034, 0.2983, 0.2112], ["H", "8f", 0.1348, 0.1512, 0.7301], ["H", "8f", 0.2029, 0.087, 0.548], ["H", "8f", 0.2281, 0.092, 0.396], ["C", "4e", 0, 0.3419, 0.25], ["C", "8f", 0.0273, 0.3496, 0.7433], ["C", "8f", 0.0436, 0.466, 0.2356], ["C", "8f", 0.061, 0.2049, 0.7411], ["C", "8f", 0.0929, 0.4229, 0.2192], ["C", "8f", 0.1111, 0.2481, 0.7289], ["C", "8f", 0.1271, 0.4313, 0.7148], ["C", "8f", 0.1805, 0.4713, 0.692], ["O", "4e", 0, 0.1745, 0.25], ["O", "8f", 0.1921, 0.3678, 0.1482], ["O", "8f", 0.2115, 0.0197, 0.4624], ["O", "8f", 0.2121, 0.337, 0.7158]]}}, "measured": ["Measured at 100 K: a = 26.943 Å, b = 7.248 Å, c = 6.926 Å and β = 97.70° (Furman et al., Physical chemistry chemical physics : PCCP, 2011; COD 7205899). The relaxed volume is 3.7% smaller. In the measured cell, the relaxed fractional coordinates put every atom but H within 0.06 Å of its measured place, and every H within 0.20 Å. A measured place of H is often rough, above all where it was found with X-rays, which hardly see H and put it too near the atom that it is bonded to."], "notes_on_the_results": {"notes": ["DFT reaches this structure both by itself and after a learned potential has taken the relaxation's first steps. No distortion of lower symmetry was looked for, except any that an order of spins or orbitals brings, so the crystal may be unstable against one.", "The band gap is direct, at the zone-boundary point k = (0.5, 0.5, 0). Here k is in the reciprocal axes of the conventional cell."]}, "run_times": {"relaxation_and_ground_state": ["The learned potential PET-OMat, first guess at the structure, which DFT may not use (66 atoms): 20 s on 4 vCPUs (Intel Xeon).", "r²SCAN+rVV10 single point, 17 runs (spin-polarised): from 13 s (66 atoms, 15 k-points) to 2.2 min (132 atoms, 30 k-points, light settings) on 16 vCPUs (AMD EPYC), summing to 10 min.", "r²SCAN+rVV10 relaxation, 4 runs (66 atoms, spin-polarised): from 19 s (20 k-points, 2 steps) to 48 s (15 k-points, 12 steps) on 16 vCPUs (AMD EPYC), summing to 2.1 min.", "r²SCAN+rVV10 single point with band energies, 2 runs (66 atoms, 75 k-points, spin-polarised): 81 s (bands at 74 k-points) and 84 s (bands at 46 k-points) on 16 vCPUs (AMD EPYC).", "Together these used 4.1 vCPU-hours."]}}